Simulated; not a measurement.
{"pair": "N–S", "atomic_numbers": [7, 16], "series": ["Short-range repulsion between N and another atom", "Short-range repulsion between S and another atom"], "about": "The energy of two neutral atoms as they're pushed together, over that of the separate atoms in the same method. It sets how an ion scatters and slows in plasma etching, sputtering and implantation. Each value is that of the lowest electronic state found with the nuclei at rest. A real collision can be too fast to stay in that state, and can eject electrons, and in a solid the neighbours change the last few eV.", "method": "All-electron calculations in PySCF, spin-unrestricted, with scalar relativity (spin-free X2C), Gaussian nuclei, density fitting and no spin–orbit coupling. The basis is Dyall's uncontracted all-electron triple-zeta one, to which we added even-tempered diffuse functions, and d and f functions in its gaps. It has no counterpoise correction. Of the functionals, r²SCAN is the main one, and only ωB97M-V has a term for dispersion.", "search": "At each distance r²SCAN searched the spins and the numbers of filled σ, π, δ and φ orbitals, in the like double-zeta basis, with real orbitals and the symmetry C2v. It moved one electron at a time, tried the neighbouring distances' configurations and orbitals, and tried opposite spins on the two atoms. The other methods ranked up to twelve of its configurations within 2 eV of its lowest, in that basis. Its own lowest few and each of theirs were then run in the triple-zeta basis, where each method gives its lowest. They all start from r²SCAN's orbitals, so they can miss a state that it puts higher or lacks, as where Hartree–Fock would part the two spins further, or slide into another of the same symmetry. No solution's stability was tested, so one may be a saddle point, and too high. For each free atom, up to eight within 2 eV were run in every method. A d-block atom was also run from every high-spin filling of its s and d orbitals, and of their hybrids. Under about 100 eV, Hartree–Fock then made a like search of its own for the pair, and gives the lower of its two results. MP2 and CCSD(T) weren't run on that search's states.", "correlated_methods": "CCSD(T) is unrestricted MP2 in the triple-zeta basis, plus the difference between CCSD(T) and MP2 in the double-zeta one, without its highest empty orbitals. For the pair it's the lowest over the configurations that are lowest in r²SCAN, ωB97M-V or MP2. A run with an amplitude over 0.6 has broken down, and isn't counted, for the pair or for an atom. CCSD(T) also needs the same Hartree–Fock determinant in both bases. So under 100 eV it isn't given where a jump in the difference between their MP2 correlation energies suggests otherwise, as at about 0.2% of points. MP2 and CCSD(T) correlate all 23 electrons.", "formulas": "ZBL, Kr–C and Molière aren't calculations of this pair. They're the general screened Coulomb formulas that simulators of sputtering and implantation use, with the last two on Firsov's screening length, as in SDTrimSP's manual (Mutzke et al., report IPP 2019-02).", "numerical_checks": "A sample of 89 pairs was searched again, about twice as widely. Atoms with open d shells are the hardest to search, and there is one such atom in 39 of those pairs, and two in 14. Of the sample's 1845 distances, the second search was over 0.05 eV lower at 5 (at worst by 0.08 eV, for Mg–La at 2.2 Å, or 4% of its energy of 2.11 eV), and the first at 4 (at worst by 0.12 eV, for Br–Zr at 2 Å, or 7.1% of its energy of -1.67 eV). At 24 test geometries of 12 pairs, a much finer grid, exact integrals on the same density, and dropping fewer nearly dependent functions each moved r²SCAN's repulsion by at most 0.004 eV, and at most 0.7%.", "lab_check": "This sort of pair hasn't been checked against measurements, which we have only for pairs of noble gases. Pairs of noble gases missed our check against 26 curves of 14 pairs, which were fitted to the scattering of fast beams between 1954 and 1974, and mostly come from one review (Leonas, Sov. Phys. Usp. 15, 266 (1973)). At the middles of those curves, from 0.4 to 78 eV, r²SCAN's closest approach is off by a mean 5.4% (the mark was 5%, the signed mean is +3.7% and the worst 13%), CCSD(T)'s by 5.4% and the ZBL formula's by 9.7%. In its changes between pairs, of a mean 0.61 Å, r²SCAN is off by 21% (the mark was a third), with the right sign in 219 of the 222 over 0.1 Å.", "free_atoms_in_r²SCAN": {"N": {"spin": 3, "highest_filled_level_eV": -8.89}, "S": {"spin": 2, "highest_filled_level_eV": -6.39}}, "energies_eV": [{"distance_Å": 0.1, "r²SCAN": 8463.6, "LDA": 8455.8, "PBE0": 8463.1, "ωB97M-V": 8465.4, "Hartree–Fock": 8471.9, "MP2": 8464.4, "CCSD(T)": 8465.5, "ZBL": 8128.1, "Kr–C": 8495.0, "Molière": 8105.7}, {"distance_Å": 0.125, "r²SCAN": 5950.5, "LDA": 5942.4, "PBE0": 5949.8, "ωB97M-V": 5951.9, "Hartree–Fock": 5958.3, "MP2": 5951.1, "CCSD(T)": 5952.1, "ZBL": 5676.4, "Kr–C": 5957.2, "Molière": 5695.8}, {"distance_Å": 0.15, "r²SCAN": 4407.6, "LDA": 4398.9, "PBE0": 4406.9, "ωB97M-V": 4408.8, "Hartree–Fock": 4415.5, "MP2": 4408.5, "CCSD(T)": 4409.5, "ZBL": 4160.0, "Kr–C": 4388.2, "Molière": 4201.6}, {"distance_Å": 0.2, "r²SCAN": 2662.6, "LDA": 2653.9, "PBE0": 2662.1, "ωB97M-V": 2663.7, "Hartree–Fock": 2672.0, "MP2": 2664.4, "CCSD(T)": 2665.5, "ZBL": 2452.3, "Kr–C": 2623.5, "Molière": 2520.1}, {"distance_Å": 0.25, "r²SCAN": 1714.2, "LDA": 1706.9, "PBE0": 1713.8, "ωB97M-V": 1715.0, "Hartree–Fock": 1722.1, "MP2": 1715.6, "CCSD(T)": 1716.4, "ZBL": 1566.7, "Kr–C": 1706.8, "Molière": 1651.1}, {"distance_Å": 0.3, "r²SCAN": 1142.6, "LDA": 1136.5, "PBE0": 1142.2, "ωB97M-V": 1143.2, "Hartree–Fock": 1148.8, "MP2": 1143.3, "CCSD(T)": 1144.0, "ZBL": 1055.8, "Kr–C": 1173.3, "Molière": 1149.7}, {"distance_Å": 0.35, "r²SCAN": 785.9, "LDA": 780.5, "PBE0": 785.5, "ωB97M-V": 786.3, "Hartree–Fock": 791.1, "MP2": 786.3, "CCSD(T)": 786.9, "ZBL": 739.7, "Kr–C": 838.3, "Molière": 836.9}, {"distance_Å": 0.4, "r²SCAN": 557.9, "LDA": 552.9, "PBE0": 557.5, "ωB97M-V": 558.2, "Hartree–Fock": 562.5, "MP2": 558.2, "CCSD(T)": 558.7, "ZBL": 534.2, "Kr–C": 616.4, "Molière": 630.0}, {"distance_Å": 0.45, "r²SCAN": 408.6, "LDA": 404.0, "PBE0": 408.3, "ωB97M-V": 408.9, "Hartree–Fock": 412.9, "MP2": 408.9, "CCSD(T)": 409.4, "ZBL": 395.3, "Kr–C": 463.5, "Molière": 486.5}, {"distance_Å": 0.5, "r²SCAN": 308.3, "LDA": 304.0, "PBE0": 307.9, "ωB97M-V": 308.5, "Hartree–Fock": 312.4, "MP2": 308.6, "CCSD(T)": 309.0, "ZBL": 298.5, "Kr–C": 354.9, "Molière": 383.2}, {"distance_Å": 0.6, "r²SCAN": 188.9, "LDA": 185.4, "PBE0": 188.7, "ωB97M-V": 189.1, "Hartree–Fock": 192.8, "MP2": 189.4, "CCSD(T)": 189.7, "ZBL": 178.7, "Kr–C": 217.3, "Molière": 248.4}, {"distance_Å": 0.7, "r²SCAN": 117.7, "LDA": 115.2, "PBE0": 117.6, "ωB97M-V": 118.1, "Hartree–Fock": 121.0, "MP2": 118.1, "CCSD(T)": 118.5, "ZBL": 112.5, "Kr–C": 139.2, "Molière": 167.6}, {"distance_Å": 0.8, "r²SCAN": 67.18, "LDA": 64.66, "PBE0": 66.86, "ωB97M-V": 66.89, "Hartree–Fock": 70.37, "MP2": 66.94, "CCSD(T)": 67.33, "ZBL": 73.61, "Kr–C": 92.35, "Molière": 116.2}, {"distance_Å": 0.9, "r²SCAN": 35.01, "LDA": 32.84, "PBE0": 34.77, "ωB97M-V": 34.71, "Hartree–Fock": 38.03, "MP2": 34.82, "CCSD(T)": 35.2, "ZBL": 49.57, "Kr–C": 63.06, "Molière": 82.07}, {"distance_Å": 1.0, "r²SCAN": 16.09, "LDA": 14.17, "PBE0": 15.92, "ωB97M-V": 15.81, "Hartree–Fock": 19.11, "MP2": 15.96, "CCSD(T)": 16.32, "ZBL": 34.18, "Kr–C": 44.07, "Molière": 58.8}, {"distance_Å": 1.1, "r²SCAN": 5.36, "LDA": 3.588, "PBE0": 5.232, "ωB97M-V": 5.099, "Hartree–Fock": 8.464, "MP2": 5.263, "CCSD(T)": 5.613, "ZBL": 24.02, "Kr–C": 31.39, "Molière": 42.59}, {"distance_Å": 1.2, "r²SCAN": -0.473, "LDA": -2.153, "PBE0": -0.563, "ωB97M-V": -0.702, "Hartree–Fock": 2.773, "MP2": -0.546, "CCSD(T)": -0.215, "ZBL": 17.15, "Kr–C": 22.71, "Molière": 31.12}, {"distance_Å": 1.3, "r²SCAN": -3.413, "LDA": -5.039, "PBE0": -3.464, "ωB97M-V": -3.597, "Hartree–Fock": 0.008, "MP2": -3.449, "CCSD(T)": -3.157, "ZBL": 12.42, "Kr–C": 16.64, "Molière": 22.9}], "closest_approach": {"about": "The turning point of a head-on collision with that energy in the centre-of-mass frame, by interpolating each method's energies.", "values": [{"energy_eV": 1, "distance_Å": {"r²SCAN": 1.168, "LDA": 1.137, "PBE0": 1.166, "ωB97M-V": 1.163, "Hartree–Fock": 1.236, "MP2": 1.166, "CCSD(T)": 1.173, "ZBL": 2.233, "Kr–C": 2.331, "Molière": 2.41}, "formulas'_errors_in_%_of_r²SCAN's_distance": {"ZBL": 91.2, "Kr–C": 99.6, "Molière": 106.4}, "of_the_methods_but_Hartree–Fock": {"spread_in_%_of_r²SCAN's_distance": 3.0, "against_ZBL": "all stop the atoms closer together"}}, {"energy_eV": 3, "distance_Å": {"r²SCAN": 1.133, "LDA": 1.108, "PBE0": 1.131, "ωB97M-V": 1.129, "Hartree–Fock": 1.195, "MP2": 1.132, "CCSD(T)": 1.137, "ZBL": 1.791, "Kr–C": 1.907, "Molière": 2.006}, "formulas'_errors_in_%_of_r²SCAN's_distance": {"ZBL": 58.0, "Kr–C": 68.3, "Molière": 77.1}, "of_the_methods_but_Hartree–Fock": {"spread_in_%_of_r²SCAN's_distance": 2.6, "against_ZBL": "all stop the atoms closer together"}}, {"energy_eV": 10, "distance_Å": {"r²SCAN": 1.049, "LDA": 1.033, "PBE0": 1.048, "ωB97M-V": 1.047, "Hartree–Fock": 1.082, "MP2": 1.048, "CCSD(T)": 1.052, "ZBL": 1.369, "Kr–C": 1.472, "Molière": 1.58}, "formulas'_errors_in_%_of_r²SCAN's_distance": {"ZBL": 30.5, "Kr–C": 40.2, "Molière": 50.6}, "of_the_methods_but_Hartree–Fock": {"spread_in_%_of_r²SCAN's_distance": 1.8, "against_ZBL": "all stop the atoms closer together"}}, {"energy_eV": 30, "distance_Å": {"r²SCAN": 0.922, "LDA": 0.912, "PBE0": 0.921, "ωB97M-V": 0.92, "Hartree–Fock": 0.936, "MP2": 0.921, "CCSD(T)": 0.923, "ZBL": 1.036, "Kr–C": 1.114, "Molière": 1.212}, "formulas'_errors_in_%_of_r²SCAN's_distance": {"ZBL": 12.4, "Kr–C": 20.8, "Molière": 31.5}, "of_the_methods_but_Hartree–Fock": {"spread_in_%_of_r²SCAN's_distance": 1.1, "against_ZBL": "all stop the atoms closer together"}}, {"energy_eV": 100, "distance_Å": {"r²SCAN": 0.731, "LDA": 0.726, "PBE0": 0.731, "ωB97M-V": 0.731, "Hartree–Fock": 0.737, "MP2": 0.731, "CCSD(T)": 0.732, "ZBL": 0.727, "Kr–C": 0.78, "Molière": 0.843}, "formulas'_errors_in_%_of_r²SCAN's_distance": {"ZBL": -0.5, "Kr–C": 6.7, "Molière": 15.3}, "of_the_methods_but_Hartree–Fock": {"spread_in_%_of_r²SCAN's_distance": 0.8, "against_ZBL": "they disagree on the sign"}}, {"energy_eV": 300, "distance_Å": {"r²SCAN": 0.505, "LDA": 0.502, "PBE0": 0.505, "ωB97M-V": 0.505, "Hartree–Fock": 0.508, "MP2": 0.505, "CCSD(T)": 0.506, "ZBL": 0.4991, "Kr–C": 0.533, "Molière": 0.555}, "formulas'_errors_in_%_of_r²SCAN's_distance": {"ZBL": -1.2, "Kr–C": 5.5, "Molière": 9.9}, "of_the_methods_but_Hartree–Fock": {"spread_in_%_of_r²SCAN's_distance": 0.6, "against_ZBL": "all stop the atoms farther apart"}}, {"energy_eV": 1000, "distance_Å": {"r²SCAN": 0.3174, "LDA": 0.3166, "PBE0": 0.3173, "ωB97M-V": 0.3174, "Hartree–Fock": 0.3181, "MP2": 0.3174, "CCSD(T)": 0.3175, "ZBL": 0.3073, "Kr–C": 0.3232, "Molière": 0.3212}, "formulas'_errors_in_%_of_r²SCAN's_distance": {"ZBL": -3.2, "Kr–C": 1.8, "Molière": 1.2}, "of_the_methods_but_Hartree–Fock": {"spread_in_%_of_r²SCAN's_distance": 0.3, "against_ZBL": "all stop the atoms farther apart"}}, {"energy_eV": 3000, "distance_Å": {"r²SCAN": 0.1874, "LDA": 0.1871, "PBE0": 0.1873, "ωB97M-V": 0.1874, "Hartree–Fock": 0.1877, "MP2": 0.1874, "CCSD(T)": 0.1875, "ZBL": 0.1798, "Kr–C": 0.186, "Molière": 0.1817}, "formulas'_errors_in_%_of_r²SCAN's_distance": {"ZBL": -4.0, "Kr–C": -0.7, "Molière": -3.0}, "of_the_methods_but_Hartree–Fock": {"spread_in_%_of_r²SCAN's_distance": 0.2, "against_ZBL": "all stop the atoms farther apart"}}]}, "momentum_transfer_cross_section": {"about": "The classical scattering integral of 1 − cos θ over the impact area, at that energy in the centre-of-mass frame, by our own quadrature. A calculated curve counts only where it's positive, so the pair's attraction is left out. The nuclear stopping is the energy that the moving atom loses to one at rest, integrated over the impact area, and so is that area times half its loss in a head-on collision. It's for the elements' mean masses, and leaves out electronic stopping.", "values": [{"energy_eV": 100, "area_Å²": {"r²SCAN": 2.0, "LDA": 1.97, "PBE0": 2.0, "ωB97M-V": 2.0, "Hartree–Fock": 2.03, "MP2": 2.0, "CCSD(T)": 2.0, "ZBL": 2.1, "Kr–C": 2.43, "Molière": 2.87}, "formulas'_errors_in_%_of_r²SCAN's_area": {"ZBL": 5.0, "Kr–C": 21.2, "Molière": 43.4}, "nuclear_stopping": {"N on S": {"energy_in_the_laboratory_eV": 144, "eV_Å²": {"r²SCAN": 122.0, "ZBL": 128.0}}, "S on N": {"energy_in_the_laboratory_eV": 329, "eV_Å²": {"r²SCAN": 279.0, "ZBL": 292.0}}}}, {"energy_eV": 300, "area_Å²": {"r²SCAN": 1.09, "LDA": 1.08, "PBE0": 1.09, "ωB97M-V": 1.1, "Hartree–Fock": 1.11, "MP2": 1.1, "CCSD(T)": 1.1, "ZBL": 1.04, "Kr–C": 1.19, "Molière": 1.35}, "formulas'_errors_in_%_of_r²SCAN's_area": {"ZBL": -5.2, "Kr–C": 8.8, "Molière": 23.0}, "nuclear_stopping": {"N on S": {"energy_in_the_laboratory_eV": 431, "eV_Å²": {"r²SCAN": 200.0, "ZBL": 189.0}}, "S on N": {"energy_in_the_laboratory_eV": 987, "eV_Å²": {"r²SCAN": 457.0, "ZBL": 434.0}}}}, {"energy_eV": 1000, "area_Å²": {"r²SCAN": 0.446, "LDA": 0.443, "PBE0": 0.446, "ωB97M-V": 0.446, "Hartree–Fock": 0.448, "MP2": 0.446, "CCSD(T)": 0.446, "ZBL": 0.423, "Kr–C": 0.475, "Molière": 0.491}, "formulas'_errors_in_%_of_r²SCAN's_area": {"ZBL": -5.2, "Kr–C": 6.6, "Molière": 10.0}, "nuclear_stopping": {"N on S": {"energy_in_the_laboratory_eV": 1437, "eV_Å²": {"r²SCAN": 271.0, "ZBL": 257.0}}, "S on N": {"energy_in_the_laboratory_eV": 3289, "eV_Å²": {"r²SCAN": 621.0, "ZBL": 588.0}}}}, {"energy_eV": 3000, "area_Å²": {"r²SCAN": 0.174, "LDA": 0.173, "PBE0": 0.174, "ωB97M-V": 0.174, "Hartree–Fock": 0.174, "MP2": 0.174, "CCSD(T)": 0.174, "ZBL": 0.16, "Kr–C": 0.174, "Molière": 0.17}, "formulas'_errors_in_%_of_r²SCAN's_area": {"ZBL": -8.0, "Kr–C": 0.3, "Molière": -2.3}, "nuclear_stopping": {"N on S": {"energy_in_the_laboratory_eV": 4311, "eV_Å²": {"r²SCAN": 317.0, "ZBL": 292.0}}, "S on N": {"energy_in_the_laboratory_eV": 9867, "eV_Å²": {"r²SCAN": 726.0, "ZBL": 668.0}}}}]}, "electronic_states": {"about": "In r²SCAN. The screening is the energy as a share of the bare nuclei's repulsion. The spin is the excess of electrons with one spin over those with the other, or 2S. Where S² is well over S(S + 1), the determinant mixes several spin states, and its spin needn't be the true ground state's. Other methods' spins are given where their lowest configuration's differs. A dipole is positive if the second atom's end is. The next configuration's energy is over the lowest's, and is given only where one that was run lies within 1 eV. It has to differ in its numbers of σ, π, δ or φ electrons, or of doubly filled orbitals.", "values": [{"distance_Å": 0.1, "screening": 0.525, "electrons": "13 σ, 10 π", "spin": 3, "S²": 3.75, "highest_filled_level_eV": -2.78, "dipole_D": 3.79, "starts_tried": 14}, {"distance_Å": 0.125, "screening": 0.461, "electrons": "13 σ, 10 π", "spin": 3, "S²": 3.75, "highest_filled_level_eV": -2.81, "dipole_D": 3.64, "starts_tried": 13}, {"distance_Å": 0.15, "screening": 0.41, "electrons": "13 σ, 10 π", "spin": 3, "S²": 3.75, "highest_filled_level_eV": -2.86, "dipole_D": 3.53, "spin_in_other_methods": {"LDA": 1}, "next_configuration_eV": 0.62, "starts_tried": 13}, {"distance_Å": 0.2, "screening": 0.33, "electrons": "12 σ, 11 π", "spin": 1, "S²": 0.76, "highest_filled_level_eV": -2.05, "dipole_D": -3.8, "spin_in_other_methods": {"Hartree–Fock": 3}, "starts_tried": 11}, {"distance_Å": 0.25, "screening": 0.266, "electrons": "12 σ, 11 π", "spin": 1, "S²": 0.76, "highest_filled_level_eV": -3.33, "dipole_D": -3.99, "starts_tried": 8}, {"distance_Å": 0.3, "screening": 0.213, "electrons": "12 σ, 11 π", "spin": 1, "S²": 0.76, "highest_filled_level_eV": -3.81, "dipole_D": -4.12, "starts_tried": 8}, {"distance_Å": 0.35, "screening": 0.171, "electrons": "12 σ, 11 π", "spin": 1, "S²": 0.76, "highest_filled_level_eV": -3.86, "dipole_D": -4.14, "starts_tried": 8}, {"distance_Å": 0.4, "screening": 0.138, "electrons": "12 σ, 11 π", "spin": 1, "S²": 0.76, "highest_filled_level_eV": -3.78, "dipole_D": -4.09, "starts_tried": 8}, {"distance_Å": 0.45, "screening": 0.114, "electrons": "12 σ, 11 π", "spin": 1, "S²": 0.76, "highest_filled_level_eV": -3.65, "dipole_D": -4.03, "starts_tried": 8}, {"distance_Å": 0.5, "screening": 0.0956, "electrons": "12 σ, 11 π", "spin": 1, "S²": 0.76, "highest_filled_level_eV": -3.51, "dipole_D": -3.98, "starts_tried": 9}, {"distance_Å": 0.6, "screening": 0.0703, "electrons": "12 σ, 11 π", "spin": 1, "S²": 0.76, "highest_filled_level_eV": -3.22, "dipole_D": -3.9, "spin_in_other_methods": {"Hartree–Fock": 3}, "next_configuration_eV": 0.36, "starts_tried": 11}, {"distance_Å": 0.7, "screening": 0.0511, "electrons": "13 σ, 10 π", "spin": 3, "S²": 3.75, "highest_filled_level_eV": -4.33, "dipole_D": -1.96, "next_configuration_eV": 0.86, "starts_tried": 11}, {"distance_Å": 0.8, "screening": 0.0333, "electrons": "14 σ, 9 π", "spin": 1, "S²": 0.76, "highest_filled_level_eV": -3.81, "dipole_D": 1.17, "starts_tried": 9}, {"distance_Å": 0.9, "screening": 0.0195, "electrons": "14 σ, 9 π", "spin": 1, "S²": 0.75, "highest_filled_level_eV": -3.59, "dipole_D": 1.31, "starts_tried": 5}, {"distance_Å": 1.0, "screening": 0.00998, "electrons": "14 σ, 9 π", "spin": 1, "S²": 0.75, "highest_filled_level_eV": -3.66, "dipole_D": 1.51, "starts_tried": 5}, {"distance_Å": 1.1, "screening": 0.00366, "electrons": "14 σ, 9 π", "spin": 1, "S²": 0.76, "highest_filled_level_eV": -3.86, "dipole_D": 1.7, "starts_tried": 5}, {"distance_Å": 1.2, "screening": -0.000352, "electrons": "14 σ, 9 π", "spin": 1, "S²": 0.76, "highest_filled_level_eV": -4.16, "dipole_D": 1.83, "starts_tried": 9}, {"distance_Å": 1.3, "screening": -0.00275, "electrons": "14 σ, 9 π", "spin": 1, "S²": 0.76, "highest_filled_level_eV": -4.52, "dipole_D": 1.88, "starts_tried": 9}]}, "convergence_with_the_basis": [{"distance_Å": 0.2, "r²SCAN_eV": {"double_zeta": 2674.0, "triple_zeta": 2662.6, "quadruple_zeta": 2662.0}, "triple_over_quadruple_in_%": 0.0}, {"distance_Å": 0.5, "r²SCAN_eV": {"double_zeta": 311.6, "triple_zeta": 308.3, "quadruple_zeta": 308.1}, "triple_over_quadruple_in_%": 0.0}, {"distance_Å": 0.9, "r²SCAN_eV": {"double_zeta": 35.69, "triple_zeta": 35.01, "quadruple_zeta": 34.95}, "triple_over_quadruple_in_%": 0.2}, {"distance_Å": 1.1, "r²SCAN_eV": {"double_zeta": 5.726, "triple_zeta": 5.36, "quadruple_zeta": 5.33}, "triple_over_quadruple_in_%": 0.6}], "against_VASP": {"about": "How close VASP's PAW files can come. These are other runs than those above: r²SCAN without spin and with Fermi smearing of 0.3 eV, for the pair and its atoms, so that both codes treat spin and occupations alike. The values are free energies. VASP had its PBE-made files, a cubic box of 11 Å and the stated cutoff. Its error is against PySCF with all electrons, and includes those of its frozen cores, its overlapping spheres, its cutoff and its box, and that of PySCF's basis. The box's reached 3.5% in tests with Cs, at 3 eV. VASP's error is given as a percentage only where the all-electron repulsion is over 3 eV. A null is a run that didn't converge or finish, as VASP's may not where its spheres overlap far.", "values": [{"distance_Å": 0.6, "all_electrons_eV": 185.4, "VASP_eV": {"N and S at 400 eV": 178.0, "N_h_GW and S_h at 900 eV": 176.2}, "error_in_%": {"N and S at 400 eV": -4.0, "N_h_GW and S_h at 900 eV": -4.9}}, {"distance_Å": 0.7, "all_electrons_eV": 114.8, "VASP_eV": {"N and S at 400 eV": 106.0, "N_h_GW and S_h at 900 eV": 108.4}, "error_in_%": {"N and S at 400 eV": -7.7, "N_h_GW and S_h at 900 eV": -5.6}}, {"distance_Å": 0.8, "all_electrons_eV": 63.65, "VASP_eV": {"N and S at 400 eV": 58.49, "N_h_GW and S_h at 900 eV": 60.57}, "error_in_%": {"N and S at 400 eV": -8.1, "N_h_GW and S_h at 900 eV": -4.8}}, {"distance_Å": 0.9, "all_electrons_eV": 31.44, "VASP_eV": {"N and S at 400 eV": 28.76, "N_h_GW and S_h at 900 eV": 30.17}, "error_in_%": {"N and S at 400 eV": -8.5, "N_h_GW and S_h at 900 eV": -4.1}}, {"distance_Å": 1.0, "all_electrons_eV": 12.5, "VASP_eV": {"N and S at 400 eV": 11.08, "N_h_GW and S_h at 900 eV": 11.98}, "error_in_%": {"N and S at 400 eV": -11.4, "N_h_GW and S_h at 900 eV": -4.2}}, {"distance_Å": 1.1, "all_electrons_eV": 1.751, "VASP_eV": {"N and S at 400 eV": 1.015, "N_h_GW and S_h at 900 eV": 1.51}}, {"distance_Å": 1.2, "all_electrons_eV": -4.098, "VASP_eV": {"N and S at 400 eV": -4.445, "N_h_GW and S_h at 900 eV": -4.228}}, {"distance_Å": 1.3, "all_electrons_eV": -7.047, "VASP_eV": {"N and S at 400 eV": -7.191, "N_h_GW and S_h at 900 eV": -7.12}}, {"distance_Å": 1.4, "all_electrons_eV": -8.295, "VASP_eV": {"N and S at 400 eV": -8.354, "N_h_GW and S_h at 900 eV": -8.332}}, {"distance_Å": 1.5, "all_electrons_eV": -8.561, "VASP_eV": {"N and S at 400 eV": -8.589, "N_h_GW and S_h at 900 eV": -8.576}}, {"distance_Å": 1.6, "all_electrons_eV": -8.273, "VASP_eV": {"N and S at 400 eV": -8.294, "N_h_GW and S_h at 900 eV": -8.277}}, {"distance_Å": 1.8, "all_electrons_eV": -6.963, "VASP_eV": {"N and S at 400 eV": -6.977, "N_h_GW and S_h at 900 eV": -6.96}}]}, "run_times": ["a free atom's levels in PySCF, in r²SCAN and then Hartree–Fock, to choose its frozen core, 2 runs (1 atoms): 2 to 3 s each on 16 vCPUs (AMD EPYC).", "all-electron runs of a free atom in PySCF: a search of its configurations in r²SCAN, and then LDA, PBE0, ωB97M-V, Hartree–Fock, MP2 and CCSD(T), 2 runs (1 atoms): 9 to 21 s each on 16 vCPUs (AMD EPYC).", "all-electron runs of the pair at each distance in PySCF: a search of its configurations in r²SCAN, and then LDA, PBE0, ωB97M-V, Hartree–Fock, MP2 and CCSD(T) (2 atoms): 1,488 s on 16 vCPUs (AMD EPYC).", "a search of the pair's configurations, in all-electron Hartree–Fock in PySCF (2 atoms): 27 s on 16 vCPUs (AMD EPYC).", "all-electron r²SCAN single points without spin in PySCF, of the pair and its atoms (2 atoms): 28 s on 16 vCPUs (Intel Xeon)."]}